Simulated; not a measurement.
{"material": "VNi₂Ga on c-BN(110)", "family": "contacts to nitride semiconductors", "design": {"semiconductor": "c-BN", "face": "(110)", "contact": "VNi2Ga"}, "name": "VNi₂Ga on c-BN(110)", "semiconductor": "c-BN", "semiconductor_face": "(110)", "contact": "VNi2Ga", "contact_structure": "relaxed from COD 1522462", "contact_space_group": "Fm-3m", "spin": "none, so any magnetic order is left out", "terminating_element": null, "segregated_element": null, "method": "Periodic cells of alternating semiconductor and contact, each with two interfaces and its own orientation of the contact, which takes the strain. The learned potential PET-MAD chose each cell's endings and arrangement. Our DFT code then relaxed all but the semiconductor's middle in r²SCAN (PAW, 480 eV). A barrier joins r²SCAN's Fermi level to the bulk's HSE06 band edges through the electrostatic potential in that middle, with spin–orbit coupling in the valence edge. It and the interface energy are means of the cell's two interfaces. The interface energy is against the bulk semiconductor and the strained contact, whose strain energy is the learned potential's, at the chemical potentials given, and against the pure element for any added atoms. A relaxation has settled once its forces are under 0.12 eV/Å and the next step promises under 0.03 eV, or once they are under 0.35 eV/Å and two steps have gained under 0.03 eV.", "check_against_measurements": {"summary": "This method failed its comparison with measurements on such contacts. Against published electron barriers of 13 contacts on GaN and AlN, it was 1.16 eV off (root mean square), though studies of n-type and p-type layers differ by more than that among themselves. Within one study, the difference between two contacts was 1.00 eV off, which is worse than the 0.42 eV of predicting none. AlGaN₂, BN, most compounds and interface energies are unchecked. That comparison came before the search was made to favour stoichiometric faces, and a rerun of most of its cases was still worse than predicting none. The calculated gaps of GaN and AlN are 3.15 and 5.61 eV, against a measured 3.43 (Liu et al., MRS Proceedings) and 6.02 (Physical Review B 82, 075208, 2010). So these values are this method's, and aren't known to be a real contact's.", "properties": {}}, "notes": ["with one cell, the barrier is that of the arrangement found, and another search could give a different one", "every interface is clean and at 0 K; the search lets the outer 3 to 4 Å of each crystal mix, which for a reactive metal can take up most or all of the contact, as that may be only 11 Å thick", "the search is short and can miss the lowest arrangement, and the barriers have no image lowering or band bending", "the k-mesh is shifted to leave out the zone's centre, so states at a band's very edge aren't sampled; a negative barrier means that the Fermi level lies in the band, and its size is rough", "VASP supplied the band edges' small steps from the k-mesh to the true extrema, and the spin–orbit shift"], "electron_barrier_eV": 2.71, "hole_barrier_eV": 3.07, "hse06_band_gap_eV": 5.78, "interface_energy_J_per_m2": 3.55, "values_are": "means over the cells", "cells_without_a_result": 0, "barrier_standard_error_eV": 0.27, "barrier_standard_error_is": "from the 0.27 eV by which such a contact's cells usually scatter", "chemical_potentials_against_the_elements_eV": {"B": -1.32, "N": -1.32, "V": -0.41, "Ni": -0.2, "Ga": -0.41}, "cells": [{"contact_face": "(111)", "contact_strains_percent": [2.8, -5.6], "area_angstrom2": 55.4, "formula": "B90Ga16N90Ni35V12", "electron_barrier_eV": 2.71, "hole_barrier_eV": 3.07, "interface_energy_J_per_m2": 3.55, "rough_electron_barriers_at_the_semiconductors_upper_and_lower_faces_from_the_field_in_its_middle_eV": [2.78, 2.64], "k_mesh": [4, 4, 1], "largest_force_eV_per_angstrom": 0.11, "relaxation_settled": true, "thickest_mixed_layer_angstrom": 0.0, "contact_atoms": 63, "contact_atoms_over_3.6_angstrom_from_the_semiconductors": 43, "structure_from_the_learned_potential": {"lattice_angstrom": [[0.0, 7.227, 0.0], [-7.665, 0.0, 0.0], [-2.253, -3.657, 33.421]], "species": ["V", "V", "V", "V", "Ni", "Ni", "Ni", "Ni", "Ga", "Ga", "Ga", "Ga", "Ni", "Ni", "Ni", "Ni", "Ni", "Ni", "N", "N", "N", "N", "N", "N", "B", "B", "B", "B", "B", "B", "N", "B", "N", "N", "B", "N", "B", "B", "N", "N", "B", "B", "N", "N", "N", "N", "N", "B", "B", "B", "N", "B", "B", "B", "B", "N", "B", "B", "N", "B", "B", "N", "N", "N", "N", "B", "B", "N", "N", "B", "N", "N", "B", "B", "B", "N", "B", "N", "N", "N", "N", "N", "N", "N", "B", "B", "B", "B", "B", "B", "N", "N", "N", "N", "N", "N", "B", "B", "B", "B", "B", "B", "N", "N", "N", "N", "N", "N", "B", "B", "B", "B", "B", "B", "N", "N", "N", "N", "N", "N", "B", "B", "B", "B", "B", "B", "N", "N", "N", "N", "N", "N", "B", "B", "B", "B", "B", "B", "N", "N", "N", "N", "N", "N", "B", "B", "B", "B", "B", "B", "B", "B", "N", "B", "N", "B", "N", "N", "B", "N", "N", "B", "N", "B", "B", "B", "B", "N", "B", "B", "N", "N", "N", "N", "B", "B", "N", "B", "N", "N", "B", "N", "N", "B", "N", "B", "B", "B", "B", "B", "B", "B", "N", "N", "N", "N", "N", "N", "Ni", "Ni", "Ni", "Ni", "Ni", "Ga", "Ga", "Ga", "Ga", "Ni", "Ni", "Ni", "Ni", "V", "V", "V", "V", "Ni", "Ni", "Ni", "Ni", "Ga", "Ga", "Ga", "Ga", "Ni", "Ni", "Ni", "Ni", "V", "V", "V", "V", "Ni", "Ni", "Ni", "Ni", "Ga", "Ga", "Ga", "Ga", "Ni", "Ni", "Ni", "Ni"], "cartesian_positions_angstrom": [[-5.371, 6.755, -14.037], [-7.414, 3.143, -14.074], [-1.678, 6.768, -13.924], [-3.443, 3.163, -13.929], [-5.518, 1.913, -13.502], [-7.276, 5.524, -13.511], [-3.6, 5.417, -13.144], [-1.52, 1.805, -13.179], [-3.606, 0.8, -12.447], [-1.504, 4.406, -12.447], [-5.521, 4.184, -12.246], [-7.276, 0.567, -12.251], [-5.243, 6.564, -11.559], [-7.542, 2.936, -11.568], [-2.0, 6.627, -11.557], [-3.11, 3.013, -11.558], [-5.298, 1.929, -11.171], [-7.478, 5.539, -11.172], [-2.532, 6.254, -9.603], [-2.573, 2.636, -9.597], [-5.097, 6.243, -9.57], [-0.017, 2.62, -9.576], [-5.123, 2.656, -9.465], [-7.652, 6.268, -9.465], [-1.252, 5.524, -9.416], [-3.857, 1.914, -9.413], [-6.384, 5.505, -9.409], [-6.389, 1.892, -9.41], [-3.815, 5.578, -9.367], [-1.295, 1.952, -9.365], [-3.824, 4.494, -8.328], [-2.558, 3.601, -8.323], [-3.829, 0.854, -8.327], [-1.285, 0.87, -8.327], [-2.549, -0.015, -8.326], [-1.28, 4.47, -8.328], [-7.671, 3.591, -8.323], [-5.112, -0.019, -8.312], [-6.394, 4.47, -8.3], [-6.389, 0.861, -8.298], [-5.115, 3.621, -8.29], [-7.658, 0.01, -8.295], [-2.559, 2.7, -7.026], [-2.552, 6.308, -7.034], [-0.003, 2.694, -7.028], [-5.121, 6.305, -7.019], [-5.102, 2.696, -7.008], [-3.828, 1.791, -6.996], [-1.273, 5.408, -7.002], [-3.835, 5.42, -6.989], [-0.006, 6.323, -7.01], [-6.399, 5.404, -6.99], [-1.283, 1.802, -6.995], [-6.384, 1.799, -6.995], [-2.55, -0.003, -5.74], [-3.828, 0.898, -5.745], [-0.004, 3.611, -5.739], [-2.553, 3.609, -5.73], [-3.828, 4.514, -5.748], [-5.103, 3.607, -5.727], [-5.105, -0.002, -5.734], [-1.281, 4.516, -5.748], [-1.276, 0.902, -5.749], [-6.387, 4.504, -5.741], [-6.382, 0.902, -5.746], [-7.662, 0.002, -5.724], [-3.828, 1.805, -4.461], [-2.553, 6.326, -4.47], [0.005, 2.712, -4.472], [-6.379, 5.421, -4.462], [-5.102, 2.708, -4.463], [-2.556, 2.706, -4.465], [-3.822, 5.419, -4.459], [-1.279, 5.421, -4.459], [-1.273, 1.812, -4.462], [-5.099, 6.321, -4.469], [-6.381, 1.808, -4.459], [0.001, 6.317, -4.466], [-1.278, 4.517, -3.194], [-1.278, 0.903, -3.194], [-6.387, 4.517, -3.194], [-6.387, 0.903, -3.194], [-3.832, 4.517, -3.194], [-3.832, 0.903, -3.194], [0.0, 0.0, -3.194], [0.0, 3.613, -3.194], [-5.11, 0.0, -3.194], [-5.11, 3.613, -3.194], [-2.555, 0.0, -3.194], [-2.555, 3.613, -3.194], [0.0, 6.323, -1.916], [0.0, 2.71, -1.916], [-5.11, 6.323, -1.916], [-5.11, 2.71, -1.916], [-2.555, 6.323, -1.916], [-2.555, 2.71, -1.916], [-6.387, 1.807, -1.916], [-6.387, 5.42, -1.916], [-3.832, 1.807, -1.916], [-3.832, 5.42, -1.916], [-1.278, 1.807, -1.916], [-1.278, 5.42, -1.916], [-6.387, 0.903, -0.639], [-6.387, 4.517, -0.639], [-3.832, 0.903, -0.639], [-3.832, 4.517, -0.639], [-1.278, 0.903, -0.639], [-1.278, 4.517, -0.639], [-5.11, 3.613, -0.639], [-5.11, 7.227, -0.639], [-2.555, 3.613, -0.639], [-2.555, 7.227, -0.639], [0.0, 3.613, -0.639], [0.0, 7.227, -0.639], [-5.11, 2.71, 0.639], [-5.11, 6.323, 0.639], [-2.555, 2.71, 0.639], [-2.555, 6.323, 0.639], [-7.665, 2.71, 0.639], [-7.665, 6.323, 0.639], [-3.832, 5.42, 0.639], [-3.832, 1.807, 0.639], [-1.278, 5.42, 0.639], [-1.278, 1.807, 0.639], [-6.387, 5.42, 0.639], [-6.387, 1.807, 0.639], [-3.832, 4.517, 1.916], [-3.832, 0.903, 1.916], [-1.278, 4.517, 1.916], [-1.278, 0.903, 1.916], [-6.387, 4.517, 1.916], [-6.387, 0.903, 1.916], [-2.555, 0.0, 1.916], [-2.555, 3.613, 1.916], [0.0, 0.0, 1.916], [0.0, 3.613, 1.916], [-5.11, 0.0, 1.916], [-5.11, 3.613, 1.916], [-2.555, 6.323, 3.194], [-2.555, 2.71, 3.194], [0.0, 6.323, 3.194], [0.0, 2.71, 3.194], [-5.11, 6.323, 3.194], [-5.11, 2.71, 3.194], [-1.278, 1.807, 3.194], [-1.278, 5.42, 3.194], [-6.387, 1.807, 3.194], [-6.387, 5.42, 3.194], [-3.832, 1.807, 3.194], [-3.832, 5.42, 3.194], [-2.552, 3.618, 4.457], [0.003, 3.612, 4.455], [-6.391, 4.518, 4.466], [-5.113, 3.619, 4.459], [-1.273, 4.515, 4.466], [-5.112, -0.003, 4.464], [-1.281, 0.894, 4.47], [-3.833, 4.515, 4.462], [-7.666, -0.003, 4.46], [-3.834, 0.897, 4.473], [-6.39, 0.894, 4.472], [-2.556, -0.002, 4.465], [-7.669, 2.698, 5.729], [-3.828, 5.422, 5.704], [-1.28, 1.799, 5.717], [-3.836, 1.806, 5.717], [-1.271, 5.425, 5.721], [-5.114, 2.703, 5.748], [-6.391, 5.424, 5.722], [-6.388, 1.802, 5.716], [-2.555, 2.7, 5.742], [-7.664, 6.329, 5.746], [-2.55, 6.32, 5.753], [-5.111, 6.315, 5.751], [-7.661, 3.614, 6.98], [-5.12, 3.625, 7.015], [-1.273, 4.496, 7.019], [-2.543, 3.618, 7.014], [-6.389, 4.5, 7.022], [-3.828, 4.472, 7.013], [-7.666, 0.004, 7.042], [-1.277, 0.877, 7.062], [-3.838, 0.868, 7.065], [-2.554, -0.011, 7.061], [-6.386, 0.874, 7.06], [-5.112, -0.018, 7.058], [-3.832, 5.522, 8.066], [-3.837, 1.967, 8.082], [-1.289, 1.95, 8.129], [-6.381, 1.95, 8.126], [-1.255, 5.507, 8.198], [-6.419, 5.511, 8.199], [-0.002, 2.688, 8.226], [-5.108, 2.668, 8.262], [-2.565, 2.663, 8.262], [-0.006, 6.303, 8.267], [-5.094, 6.229, 8.296], [-2.574, 6.23, 8.292], [-0.007, 3.948, 9.678], [-3.854, 6.214, 10.065], [-5.613, 2.531, 10.172], [-2.068, 2.504, 10.171], [-7.663, 6.308, 10.257], [-7.663, 1.427, 10.916], [-1.902, 4.895, 10.92], [-5.781, 4.9, 10.941], [-3.855, 1.244, 11.01], [-1.912, 0.092, 11.692], [-5.774, 0.087, 11.774], [-3.834, 3.709, 11.794], [-0.014, 3.671, 12.056], [-3.836, 6.009, 12.528], [-0.018, 6.045, 12.592], [-1.966, 2.386, 12.606], [-5.723, 2.413, 12.617], [-3.872, 1.08, 13.52], [-1.94, 4.722, 13.478], [-7.657, 1.194, 13.444], [-5.749, 4.747, 13.483], [-5.799, 7.086, 14.319], [-3.84, 3.46, 14.334], [-1.9, 7.097, 14.21], [-7.686, 3.469, 14.398], [-7.713, 5.802, 15.145], [-5.756, 2.232, 15.19], [-3.822, 5.866, 15.056], [-1.938, 2.147, 15.125], [-1.99, 4.53, 16.014], [0.022, 0.936, 15.999], [-5.711, 4.598, 15.981], [-3.896, 0.946, 15.989], [-5.767, 6.904, 16.932], [-3.866, 3.264, 16.936], [-1.966, 6.931, 16.689], [-7.64, 3.344, 16.821], [-7.752, 5.666, 17.58], [-5.801, 2.036, 17.733], [-3.814, 5.656, 17.676], [-1.871, 2.02, 17.569], [-1.974, 4.281, 18.607], [-7.65, 0.684, 18.625], [-5.782, 4.468, 18.445], [-3.832, 0.838, 18.448]]}, "structure_relaxed_in_r2scan": {"lattice_angstrom": [[0.0, 7.227, 0.0], [-7.665, 0.0, 0.0], [-2.273, -3.7, 33.436]], "species": ["V", "V", "V", "V", "Ni", "Ni", "Ni", "Ni", "Ga", "Ga", "Ga", "Ga", "Ni", "Ni", "Ni", "Ni", "Ni", "Ni", "N", "N", "N", "N", "N", "N", "B", "B", "B", "B", "B", "B", "N", "B", "N", "N", "B", "N", "B", "B", "N", "N", "B", "B", "N", "N", "N", "N", "N", "B", "B", "B", "N", "B", "B", "B", "B", "N", "B", "B", "N", "B", "B", "N", "N", "N", "N", "B", "B", "N", "N", "B", "N", "N", "B", "B", "B", "N", "B", "N", "N", "N", "N", "N", "N", "N", "B", "B", "B", "B", "B", "B", "N", "N", "N", "N", "N", "N", "B", "B", "B", "B", "B", "B", "N", "N", "N", "N", "N", "N", "B", "B", "B", "B", "B", "B", "N", "N", "N", "N", "N", "N", "B", "B", "B", "B", "B", "B", "N", "N", "N", "N", "N", "N", "B", "B", "B", "B", "B", "B", "N", "N", "N", "N", "N", "N", "B", "B", "B", "B", "B", "B", "B", "B", "N", "B", "N", "B", "N", "N", "B", "N", "N", "B", "N", "B", "B", "B", "B", "N", "B", "B", "N", "N", "N", "N", "B", "B", "N", "B", "N", "N", "B", "N", "N", "B", "N", "B", "B", "B", "B", "B", "B", "B", "N", "N", "N", "N", "N", "N", "Ni", "Ni", "Ni", "Ni", "Ni", "Ga", "Ga", "Ga", "Ga", "Ni", "Ni", "Ni", "Ni", "V", "V", "V", "V", "Ni", "Ni", "Ni", "Ni", "Ga", "Ga", "Ga", "Ga", "Ni", "Ni", "Ni", "Ni", "V", "V", "V", "V", "Ni", "Ni", "Ni", "Ni", "Ga", "Ga", "Ga", "Ga", "Ni", "Ni", "Ni", "Ni"], "cartesian_positions_angstrom": [[-5.377, 6.761, -13.996], [-7.406, 3.149, -14.057], [-1.689, 6.772, -13.921], [-3.454, 3.186, -13.911], [-5.507, 1.915, -13.532], [-7.311, 5.53, -13.573], [-3.614, 5.412, -13.078], [-1.516, 1.802, -13.17], [-3.592, 0.821, -12.465], [-1.509, 4.418, -12.472], [-5.548, 4.189, -12.239], [-7.277, 0.557, -12.256], [-5.216, 6.587, -11.562], [-7.569, 2.937, -11.592], [-1.992, 6.633, -11.582], [-3.12, 3.033, -11.579], [-5.308, 1.914, -11.199], [-7.463, 5.525, -11.208], [-2.531, 6.276, -9.578], [-2.578, 2.662, -9.579], [-5.087, 6.269, -9.551], [-0.022, 2.652, -9.56], [-5.126, 2.668, -9.465], [-7.649, 6.278, -9.469], [-1.248, 5.534, -9.439], [-3.863, 1.92, -9.438], [-6.377, 5.514, -9.445], [-6.396, 1.9, -9.443], [-3.812, 5.584, -9.379], [-1.297, 1.97, -9.381], [-3.824, 4.51, -8.321], [-2.557, 3.62, -8.338], [-3.833, 0.877, -8.323], [-1.285, 0.897, -8.322], [-2.552, 0.008, -8.338], [-1.277, 4.49, -8.325], [-7.665, 3.617, -8.333], [-5.11, 0.005, -8.328], [-6.388, 4.496, -8.307], [-6.388, 0.882, -8.305], [-5.118, 3.636, -8.317], [-7.657, 0.022, -8.32], [-2.558, 2.713, -7.023], [-2.552, 6.326, -7.024], [-0.001, 2.708, -7.022], [-5.11, 6.323, -7.018], [-5.106, 2.715, -7.01], [-3.834, 1.81, -7.018], [-1.275, 5.424, -7.019], [-3.83, 5.431, -7.006], [-0.003, 6.327, -7.013], [-6.391, 5.423, -7.015], [-1.281, 1.818, -7.007], [-6.384, 1.81, -7.015], [-2.556, 0.002, -5.748], [-3.833, 0.905, -5.747], [0.002, 3.612, -5.748], [-2.554, 3.616, -5.748], [-3.832, 4.517, -5.747], [-5.111, 3.612, -5.742], [-5.11, 0.001, -5.746], [-1.276, 4.516, -5.75], [-1.279, 0.904, -5.747], [-6.388, 4.518, -5.744], [-6.388, 0.902, -5.746], [-7.666, -0.001, -5.744], [-3.832, 1.809, -4.467], [-2.553, 6.324, -4.471], [-0.0, 2.71, -4.47], [-6.386, 5.421, -4.467], [-5.111, 2.709, -4.466], [-2.554, 2.711, -4.471], [-3.831, 5.421, -4.468], [-1.276, 5.42, -4.469], [-1.278, 1.808, -4.468], [-5.108, 6.324, -4.47], [-6.388, 1.806, -4.468], [0.001, 6.323, -4.467], [-1.278, 4.517, -3.194], [-1.278, 0.903, -3.194], [-6.387, 4.517, -3.194], [-6.387, 0.903, -3.194], [-3.832, 4.517, -3.194], [-3.832, 0.903, -3.194], [0.0, 0.0, -3.194], [0.0, 3.613, -3.194], [-5.11, 0.0, -3.194], [-5.11, 3.613, -3.194], [-2.555, 0.0, -3.194], [-2.555, 3.613, -3.194], [0.0, 6.323, -1.916], [0.0, 2.71, -1.916], [-5.11, 6.323, -1.916], [-5.11, 2.71, -1.916], [-2.555, 6.323, -1.916], [-2.555, 2.71, -1.916], [-6.387, 1.807, -1.916], [-6.387, 5.42, -1.916], [-3.832, 1.807, -1.916], [-3.832, 5.42, -1.916], [-1.278, 1.807, -1.916], [-1.278, 5.42, -1.916], [-6.387, 0.903, -0.639], [-6.387, 4.517, -0.639], [-3.832, 0.903, -0.639], [-3.832, 4.517, -0.639], [-1.278, 0.903, -0.639], [-1.278, 4.517, -0.639], [-5.11, 3.613, -0.639], [-5.11, 7.227, -0.639], [-2.555, 3.613, -0.639], [-2.555, 7.227, -0.639], [0.0, 3.613, -0.639], [0.0, 7.227, -0.639], [-5.11, 2.71, 0.639], [-5.11, 6.323, 0.639], [-2.555, 2.71, 0.639], [-2.555, 6.323, 0.639], [-7.665, 2.71, 0.639], [-7.665, 6.323, 0.639], [-3.832, 5.42, 0.639], [-3.832, 1.807, 0.639], [-1.278, 5.42, 0.639], [-1.278, 1.807, 0.639], [-6.387, 5.42, 0.639], [-6.387, 1.807, 0.639], [-3.832, 4.517, 1.916], [-3.832, 0.903, 1.916], [-1.278, 4.517, 1.916], [-1.278, 0.903, 1.916], [-6.387, 4.517, 1.916], [-6.387, 0.903, 1.916], [-2.555, 0.0, 1.916], [-2.555, 3.613, 1.916], [0.0, 0.0, 1.916], [0.0, 3.613, 1.916], [-5.11, 0.0, 1.916], [-5.11, 3.613, 1.916], [-2.555, 6.323, 3.194], [-2.555, 2.71, 3.194], [0.0, 6.323, 3.194], [0.0, 2.71, 3.194], [-5.11, 6.323, 3.194], [-5.11, 2.71, 3.194], [-1.278, 1.807, 3.194], [-1.278, 5.42, 3.194], [-6.387, 1.807, 3.194], [-6.387, 5.42, 3.194], [-3.832, 1.807, 3.194], [-3.832, 5.42, 3.194], [-2.555, 3.612, 4.47], [0.0, 3.613, 4.462], [-6.386, 4.517, 4.469], [-5.112, 3.612, 4.471], [-1.279, 4.517, 4.468], [-5.111, -0.0, 4.476], [-1.277, 0.901, 4.474], [-3.834, 4.516, 4.47], [-7.664, -0.003, 4.475], [-3.832, 0.902, 4.476], [-6.387, 0.901, 4.475], [-2.553, -0.001, 4.475], [-7.664, 2.708, 5.724], [-3.832, 5.433, 5.729], [-1.279, 1.809, 5.739], [-3.832, 1.811, 5.737], [-1.279, 5.433, 5.742], [-5.11, 2.709, 5.747], [-6.388, 5.433, 5.744], [-6.384, 1.81, 5.739], [-2.554, 2.709, 5.746], [-7.666, 6.333, 5.749], [-2.556, 6.331, 5.749], [-5.11, 6.33, 5.75], [-7.665, 3.635, 6.992], [-5.121, 3.635, 7.042], [-1.275, 4.512, 7.018], [-2.545, 3.637, 7.04], [-6.388, 4.512, 7.022], [-3.834, 4.488, 7.021], [-7.664, 0.017, 7.068], [-1.277, 0.89, 7.061], [-3.832, 0.879, 7.068], [-2.55, -0.003, 7.084], [-6.387, 0.891, 7.064], [-5.113, -0.003, 7.086], [-3.831, 5.531, 8.091], [-3.832, 1.961, 8.109], [-1.282, 1.952, 8.152], [-6.388, 1.957, 8.152], [-1.249, 5.497, 8.223], [-6.41, 5.5, 8.228], [-0.003, 2.717, 8.208], [-5.105, 2.671, 8.262], [-2.563, 2.672, 8.252], [0.002, 6.306, 8.26], [-5.094, 6.247, 8.295], [-2.566, 6.244, 8.287], [-0.008, 3.938, 9.735], [-3.786, 6.22, 10.104], [-5.581, 2.583, 10.203], [-2.115, 2.478, 10.183], [-7.649, 6.347, 10.266], [-7.631, 1.481, 10.897], [-1.901, 4.896, 10.902], [-5.772, 4.961, 10.948], [-3.905, 1.239, 11.072], [-1.885, 0.142, 11.626], [-5.824, 0.109, 11.952], [-3.84, 3.754, 11.806], [-0.031, 3.716, 12.095], [-3.812, 6.051, 12.507], [-0.063, 6.032, 12.598], [-1.966, 2.373, 12.583], [-5.757, 2.459, 12.624], [-3.97, 1.072, 13.567], [-1.976, 4.672, 13.477], [-7.683, 1.172, 13.467], [-5.72, 4.795, 13.473], [-5.843, 7.062, 14.42], [-3.87, 3.433, 14.351], [-1.954, 7.101, 14.164], [-7.685, 3.468, 14.427], [-7.809, 5.81, 15.126], [-5.778, 2.24, 15.265], [-3.824, 5.837, 15.034], [-1.944, 2.121, 15.068], [-2.015, 4.478, 16.021], [-0.01, 0.905, 16.026], [-5.748, 4.612, 15.992], [-3.917, 0.918, 16.007], [-5.781, 6.906, 17.021], [-3.929, 3.241, 16.955], [-2.012, 6.867, 16.64], [-7.633, 3.292, 16.844], [-7.792, 5.644, 17.562], [-5.817, 2.006, 17.808], [-3.839, 5.621, 17.697], [-1.9, 1.987, 17.525], [-1.997, 4.232, 18.596], [-7.676, 0.663, 18.636], [-5.83, 4.464, 18.448], [-3.826, 0.797, 18.445]]}}], "notes_on_the_results": {"known_limit": "This design's search didn't favour stoichiometric faces.", "notes": ["the chemical potentials given are in the middle of the range that the two crystals allow; the search could add or remove atoms at those, as if from a reservoir, and the interface energy includes what that gained; had the two crystals been their only source, with pure elements left over, the same cells would give about 4.0 J/m², or less if those elements reacted in turn"]}, "run_times": ["structure search with the learned potential PET-MAD (243 atoms): 986 s on 16 vCPUs (AMD EPYC).", "r²SCAN relaxation in our DFT code (243 atoms): 571 s on 16 vCPUs (AMD EPYC).", "r²SCAN single point in our DFT code (243 atoms): 4,388 s on 16 vCPUs (Intel Xeon)."]}